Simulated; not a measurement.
{"formula": "C8H5FeNO2S", "space_group": "P-1", "property": "orbital make-up of the electronic states", "method": {"name": "r²SCAN+rVV10, with Löwdin's projections of the states", "program": "our DFT code", "known_error": "In our tests on 61 crystals, our DFT code and VASP agreed within 0.05 eV on a centre and 1 point on a share nine times in ten, but another choice of orbitals often changes a share by 10 to 60% of itself, and typically moves a centre by 0.1 eV, or by 0.3 for an early metal's d and 0.7 for a metal's p."}, "notes": ["Our DFT code projects the states on free atoms' orbitals, made orthogonal by Löwdin's method, and our own script averages over energy, so counts and shares are approximate.", "A shell's centre is the mean energy of the middle 80% of its filled states, over all its element's atoms, and its marks are the means around their 10% and 90% points. Its count includes its share of the bonds, so a formally empty shell has one too.", "What a shell has below the lowest energy that is counted, as in the 2s bands of N, O and F, is left out, so its count can be short.", "Energies are from the valence-band top, and states are counted down to −12 eV. A shell may have gaps between its marks, so its centre is a mean and needn't be a level. Weight in a distant band can pull a mark far out, and the centre too.", "The shares of the highest filled and the lowest empty state are means over any states that are degenerate with them. Those within 0.3 eV can differ, since a flatter band nearby can outweigh that state.", "The rest of the states lies in shells that aren't named, such as most elements' outer s, or in no orbital, as between the atoms. Most metals' empty p shells aren't projected on, so their neighbours' counts and shares take in part of that weight.", "The remaining notes are on the crystal's structure and ground state.", "In a crystal of molecules, the gap in r²SCAN+rVV10 was typically 35 to 45% narrower than by G₀W₀ in our tests."], "structure": {"cell": {"a": 6.651, "b": 6.893, "c": 10.668, "alpha": 93.05, "beta": 94.92, "gamma": 117.6}, "sites": [["N", "2i", 0.1113, 0.3435, 0.137], ["H", "2i", 0.2233, 0.5557, 0.9451], ["H", "2i", 0.2694, 0.6895, 0.7122], ["H", "2i", 0.3071, 0.2098, 0.9496], ["H", "2i", 0.3782, 0.4221, 0.5714], ["H", "2i", 0.3967, 0.1262, 0.7176], ["Fe", "2i", 0.0347, 0.2352, 0.7354], ["C", "2i", 0.1082, 0.2494, 0.2253], ["C", "2i", 0.1328, 0.7153, 0.3805], ["C", "2i", 0.1717, 0.8477, 0.1597], ["C", "2i", 0.2729, 0.4875, 0.8678], ["C", "2i", 0.2961, 0.5567, 0.7448], ["C", "2i", 0.3153, 0.3019, 0.8698], ["C", "2i", 0.3532, 0.4149, 0.6698], ["C", "2i", 0.3668, 0.2612, 0.7482], ["O", "2i", 0.2427, 0.6785, 0.4549], ["O", "2i", 0.3085, 0.9056, 0.0921], ["S", "2i", 0.1058, 0.1204, 0.3531]], "relaxed_in": "r²SCAN+rVV10", "starting_structure": "a measured one from the Crystallography Open Database"}, "values": {"filled_shells": {"N 2p": {"electrons_per_atom": 3.6, "centre_eV": -2.93, "lower_mark_eV": -4.2, "upper_mark_eV": -0.8}, "H 1s": {"electrons_per_atom": 0.7, "centre_eV": -6.59, "lower_mark_eV": -9.1, "upper_mark_eV": -4.5}, "Fe 3d": {"electrons_per_atom": 6.7, "centre_eV": -1.79, "lower_mark_eV": -5.9, "upper_mark_eV": -0.3}, "C 2p": {"electrons_per_atom": 2.6, "centre_eV": -5.15, "lower_mark_eV": -8.8, "upper_mark_eV": -1.9}, "O 2p": {"electrons_per_atom": 4.4, "centre_eV": -6.41, "lower_mark_eV": -9.1, "upper_mark_eV": -3.5}, "S 3p": {"electrons_per_atom": 4.2, "centre_eV": -2.74, "lower_mark_eV": -6.7, "upper_mark_eV": -0.1}}, "shares_within_0.3_eV_of_the_valence_band_top_percent": {"S 3p": 45, "Fe 3d": 32, "N 2p": 15, "C 2p": 5, "O 2p": 2, "the rest": 2}, "shares_within_0.3_eV_of_the_conduction_band_bottom_percent": {"Fe 3d": 48, "C 2p": 25, "S 3p": 11, "N 2p": 6, "O 2p": 1, "the rest": 9}, "shares_of_the_highest_filled_state_percent": {"S 3p": 43, "Fe 3d": 34, "N 2p": 13, "C 2p": 6, "O 2p": 2, "the rest": 2}, "shares_of_the_lowest_empty_state_percent": {"Fe 3d": 48, "C 2p": 22, "S 3p": 13, "N 2p": 5, "O 2p": 1, "the rest": 11}}, "ground_state": {"method": "r²SCAN+rVV10", "program": "our DFT code", "energy_above_hull_meV_per_atom": 341, "magnetic_order": "none"}, "run_times": {"this_property": ["Our DFT code, r²SCAN+rVV10 single point with density of states (36 atoms, 60 k-points, 540-point k-mesh for the density of states): 1.7 min on 16 vCPUs (Intel Xeon)."]}}